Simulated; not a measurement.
{"formula": "AgZnVO4", "space_group": "I-4", "property": "point defect", "of": {"defect": "Al on Zn's site"}, "method": {"name": "r²SCAN supercell at one k-point, searched from several starting structures in PBEsol, relaxed in VASP, given its energies by single points in our DFT code, corrected for its size, and set against HSE06's band edges", "program": "VASP 6.6.1 for the supercells' structures, with our DFT code for their energies, our DFT code for the band edges and the permittivity, our DFT code for the search for higher spins, and pydefect 0.10.1 for the correction", "known_error": "Twenty donors' levels were 0.15 eV from measured ones on average, but the seven deeper than 0.1 eV were 0.4 off and the worst 1.4; formation energies were 0.5 eV off for Schottky and Frenkel pairs, nearly all in halides, and a like calculation of neutral oxygen vacancies was 0.8 eV off. All those tests but the oxygen vacancies' had VASP's energies for the supercells, and not our DFT code's. For those energies the cells weren't relaxed again in our DFT code, which would usually change the energies only slightly."}, "notes": ["Charges from +1 to −1 were calculated, in a supercell of 56 atoms whose images lie 10.2 Å apart. There, at one mean-value k-point, away from Γ, VASP relaxed nine defect structures with PBEsol, and then, with r²SCAN, the best at each charge that the defect held. A relaxation stops, often at its first step in the second functional, once it is predicted to gain under 4 meV more in the first or 8 meV in the second, and that gain is counted. One that runs out of steps may have up to 50 meV left. The size correction (after Kumagai and Oba) uses a static permittivity of 7.2 to 9.7 by axis.", "The remaining notes are on the crystal's structure and ground state.", "r²SCAN puts Cu's and Ag's filled d levels too high, so such a compound's gap is typically 0.8 to 1.5 eV too narrow, and can close."], "caution": "Some of these results are doubtful; see the notes after them.", "structure": {"cell": {"a": 5.113, "c": 8.162}, "sites": [["Ag", "2a", 0, 0, 0], ["Zn", "2b", 0, 0, 0.5], ["V", "2c", 0, 0.5, 0.25], ["O", "8g", 0.1582, 0.2746, 0.3704]], "relaxed_in": "r²SCAN", "starting_structure": "a calculated one from the Alexandria database"}, "values": {"host_band_gap_eV": 3.77, "stable_charges": [1, 0], "further_charges_may_be_stable": true, "transition_levels": [{"charges": "+1/0", "above_valence_band_eV": null, "below_conduction_band_eV": null}], "formation_energy_with_fermi_level_at_valence_band_top_eV": {"+1": -0.92, "0": null}, "formation_energy_with_fermi_level_in_mid_gap_eV": 0.97, "growth_for_these_energies": {"chemical_potentials_from_elements_at_0_K_eV": {"Al": -7.46, "Zn": -2.58}, "in_equilibrium_with": ["the phases into which the crystal would decompose, in its place", "elemental Ag", "solid Ag₃VO₄ from the Materials Project", "solid Zn₃V₂O₈ from the Materials Project", "solid ZnAl₂O₄ from the Materials Project", "solid Zn₂V₂O₇ from the Materials Project"]}, "unpaired_electrons": {"+1": 0, "0": 1}}, "ground_state": {"method": "r²SCAN", "program": "our DFT code", "energy_above_hull_meV_per_atom": 19, "magnetic_order": "none"}, "notes_on_the_results": {"notes": ["Aligned by the mean electrostatic potential, HSE06's valence-band top lies 0.79 eV below r²SCAN's, and its conduction-band bottom 0.55 eV above r²SCAN's, whose gap is 2.43 eV with the supercell's settings. Unless it is said below, a deep level stays put while those edges move, so its depth changes by that edge's shift.", "The formation energies and levels are from single points in our DFT code with r²SCAN, at the same k-point, on the structures that VASP relaxed: the perfect cell's and the defect's at charges of +1, 0 and −1. The elements' energies are our DFT code's too, as the chemical potentials are. The structures, the spins, the orbitals that decide which states count and the relaxation that follows a capture are VASP's. So are r²SCAN's own gap and band edges above.", "At a charge of +1, it has 4 O at 1.78 Å, where Zn had 4 O at 1.94 Å. At a charge of 0, with one unpaired electron and 69% of the atoms' spin on four V, it has 4 O at 1.77 Å, where Zn had 4 O at 1.94 Å. At a charge of −1, with two unpaired electrons and 64% of the atoms' spin on three V, it has 4 O at 1.76 Å, where Zn had 4 O at 1.94 Å.", "By these energies the crystal can't form from O₂ at 1000 K and 1 bar (−1.10 eV for O), so, of the growths that its competing phases allow, the one that needs the least of that gas is taken, whether or not it is the best. These energies put the crystal 19 meV per atom above its competing phases of other formulas, which is within the functional's error, so it is taken as level with them, which narrows the chemical potentials' range or fixes them.", "Where a closed shell's last filled and first empty orbitals lay close in energy and were at least partly localised, our DFT code relaxed it in r²SCAN both without spin and as a triplet. For the charge of −1, where they lay 0.18 eV apart, the triplet was then relaxed in VASP too, and there it lies 1.30 eV lower than the closed shell once the spread carriers have moved with the band edges (0.20 eV lower before), and so takes its place. No state with opposed spins and no net moment was sought.", "At a charge of 0 the defect can capture a hole from the valence-band top, which frees 3.04 eV. Its luminescence isn't settled, since its level (+1/0) turns on whether one of its orbitals moves with a band edge, which is in doubt, so these numbers are only for information. The atoms then move, by 0.6 amu^½ Å in mass-weighted distance, and give 0.26 eV to phonons, so the emission peaks at 2.79 eV. Of that relaxation, 0.21 eV is the correction for the cell's size, mostly for the ions' polarisation beyond it. The motion and its forces are only those within the cell. They relax too little within the cell for the phonons' energy to be told from noise, but by a classical estimate the band is 0.27 eV wide at half its height at 300 K. As it came, that energy is 96 meV, for a Huang–Rhys factor of 2.7, which is only for information. The two states' parabolas cross 7.5 eV up, which is the classical barrier to capture without light. Any error in HSE06's gap passes into these energies.", "At a charge of −1 the extra electrons spread widely from each of the search's usual starting structures that settled in PBEsol, whose conduction band lies too low. So three distorted starting structures were relaxed again at a k-point where that band lies 0.24 eV higher. None gave a settled structure with those electrons localised in the gap. The triplet at that charge comes from a separate test. A DX centre isn't ruled out.", "At a charge of −1, but for the move of the conduction-band bottom to HSE06's, electrons are bound hardly more deeply than in the perfect crystal, if at all, and may lie on the host. So that charge isn't counted. Whether a charge more negative than 0 is stable isn't known, since that turns on an energy that this method can't give.", "These numbers aren't settled, and are only for information. With the Fermi level at the valence-band top, the formation energy came out at 2.13 eV at a charge of 0 and 5.63 eV at −1. Counted from the valence-band top, the runs put the level (+1/0) at 3.04 eV and the level (0/−1) at 3.50 eV.", "With the Fermi level less than 0.92 eV above the valence-band top its energy is below zero, so it would form until it had pushed the Fermi level back.", "The energy at a charge of 0 and the levels beside it aren't settled, since they turn on whether one of its orbitals shifts with a band edge from r²SCAN to HSE06. Each charge's spin was chosen at a k-point that splits degenerate levels, and in PBEsol unless another came close there or a triplet was run as above, so a higher one may be the true one. Only the nearest neighbours are listed, so longer bonds may be left out. In such a compound of V, HSE06's gap may be too wide as well as too narrow, and the levels' depths err with it. The edges' error also passes into the formation energies of charged states, and of those with a shallow or localised carrier."]}, "run_times": {"this_property": ["Our DFT code, r²SCAN single point (7 atoms, 5×5×5 k-mesh): 8 s on 4 vCPUs (Intel Xeon).", "Our DFT code, HSE06 single point with band energies (7 atoms, 5×5×5 k-mesh, bands at 3 k-points): 27 s on 16 vCPUs (AMD EPYC).", "Our DFT code, r²SCAN single point with band energies (7 atoms, 6×6×6 k-mesh, bands at 4 k-points): 11 s on 4 vCPUs (Intel Xeon).", "Our DFT code, r²SCAN DFPT Γ-point phonons, permittivity and Born charges with their ground state (7 atoms, 128 k-points, further k-points of its own for the field's response): 17 s on 16 vCPUs (AMD EPYC).", "pydefect, finite-size charge corrections, 13 runs: 2 to 3 s each on 4 vCPUs, summing to 28 s.", "Our DFT code, r²SCAN relaxation of a supercell's atoms, to compare its spins, 2 runs (56 atoms, 1 k-point): 82 s (2 steps) and 10 min (spin-polarised, 5 steps) on 4 vCPUs (Intel Xeon).", "Our DFT code, r²SCAN single point, 4 runs (56 atoms, 1 k-point): from 27 s to 86 s (spin-polarised, charged cell) on 4 vCPUs (Intel Xeon), summing to 3.8 min.", "Its runs, timed or not, include those on the perfect crystal, and any on an element, but not those behind its hull of competing phases."]}}